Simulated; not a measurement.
{"formula": "Mg6CrVO8", "space_group": "P4/mmm", "property": "magnetocrystalline anisotropy and orbital moments", "method": {"name": "r²SCAN with spin–orbit coupling, by second variation with a local stand-in for r²SCAN's exchange–correlation kernel in the spins' response", "program": "dft", "known_error": "On 20 ferromagnetic metals in our tests, given their measured structures and orders, it had the measured easy direction for 15 and the anisotropy constant within a factor of two for 10, but another order can reverse its sign."}, "notes": ["These values belong to the calculated collinear order, which may well not be the real one, and another order would have others.", "The finest k-mesh has 3,240 points, with 93 empty bands and a smearing of 0.1 eV.", "In the calculated order, spins are opposed in all of the Cr–V pairs at 3.01 Å and in none of the Cr–Cr pairs at 4.25 Å. The real crystal's pattern can be another.", "The remaining notes are on the crystal's structure and ground state.", "r²SCAN+U can choose the wrong magnetic order, or give one to a crystal that really has none."], "caution": "The crystal's structure or ground state is in some doubt; see the notes after the results.", "values": {"anisotropy_constant_MJ_per_m3": null}, "structure": {"cell": {"a": 4.254, "c": 8.456}, "sites": [["Mg", "1a", 0, 0, 0], ["Mg", "1c", 0.5, 0.5, 0], ["Mg", "4i", 0, 0.5, 0.2488], ["Cr", "1b", 0, 0, 0.5], ["V", "1d", 0.5, 0.5, 0.5], ["O", "2e", 0, 0.5, 0.5], ["O", "2f", 0, 0.5, 0], ["O", "2g", 0, 0, 0.2459], ["O", "2h", 0.5, 0.5, 0.2454]], "relaxed_in": "r²SCAN+U (U = 1 eV on Cr and 1 eV on V)", "starting_structure": "a calculated one from the Materials Project"}, "ground_state": {"method": "r²SCAN+U", "program": "dft", "energy_above_hull_meV_per_atom": 79, "magnetic_order": "ferrimagnetic", "kind_of_order_is_decided_in_this_method": false}, "notes_on_the_results": {"notes": ["None of the figures below is given as a value, since it is an oxide or a halide that comes out as a metal, which is often false and then spoils the anisotropy.", "Spin–orbit coupling is added to the collinear state by second variation. In r²SCAN the spin moments within atomic spheres are Cr 3.17, V −2.15 μB. This calculation leaves out the U, so its moments and gap differ from the ground state's. The net spin moment gives μ₀M = 0.08 T. The magnetic atoms are taken to be those of Cr and V.", "The easy axis comes out as c. Spins at right angles to it, along a, cost 0.0360 meV per magnetic atom more, so K = 0.075 MJ/m³, to within about 0.006 from the k-points and their smearing.", "Orbital moments within atomic spheres, in second variation, with the spins along c and then along a, and positive where parallel to the atom's spin: Cr −0.019 and −0.022; V −0.022 and −0.023 μB.", "The remaining notes are on the crystal's structure and ground state.", "The lowest calculated mixture of competing phases rests on the fitted energy of Cr, with which that metal's compounds are usually off by 0.1 eV for each of its atoms, and seldom by over 0.3. Alloys and other metal-rich compounds of Cr are left out in r²SCAN+U, and one of them might lower the mixture.", "The magnetic order is undecided, since the lowest states are too close to rank with confidence.", "The Cr ions lie on a symmetry axis and, by a rough count from the net moment, may have their d level partly filled, and no run started from a Jahn–Teller distortion that alternates from ion to ion. So r²SCAN+U could have missed a gap that needs such a distortion, or an order of the orbitals or charges.", "The crystal comes out as a metal with its U, which suits insulators: a U favours moments, and an order of charges or orbitals that would open a gap can be missed."]}, "run_times": {"this_property": ["r²SCAN single point with force-theorem magnetic anisotropy, 2 runs (16 atoms, 405 k-points, spin-polarised): 27 s and 2.1 min (3,240-point k-mesh for the non-self-consistent bands) on 16 vCPUs (Intel Xeon).", "pymatgen, Ewald sums of magnetic dipoles: 1 s on 4 vCPUs (AMD EPYC).", "Together these used 41 vCPU-minutes."]}}